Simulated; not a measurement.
{"material": "β-Al₁.₂₅Ga₀.₇₅O₃/β-AlGaO₃ on β-Al₀.₅Ga₁.₅O₃(−201)", "family": "junctions of β-Ga₂O₃'s alloys", "design": {"substrate": "beta-Al0.5Ga1.5O3", "face": "-201", "first": "beta-Al1.25Ga0.75O3", "second": "beta-AlGaO3"}, "junction": "β-Al₁.₂₅Ga₀.₇₅O₃/β-AlGaO₃ on β-Al₀.₅Ga₁.₅O₃(−201)", "structure": "β-gallia", "substrate": "β-Al₀.₅Ga₁.₅O₃", "face": "(−201)", "method": {"program": "dft", "version": "0.2.0 for most permittivities and relaxations of superlattices", "settings": "PAW at 520 eV. Each layer is relaxed in r²SCAN as a strained bulk crystal. Its band edges are those of a dielectric-dependent hybrid, which is PBE0 with its share of exact exchange set once to the inverse of the layer's electronic permittivity in r²SCAN. r²SCAN adds the shifts from a finer k-mesh and from spin–orbit coupling. The potentials at the atoms of an r²SCAN superlattice line up the two layers, whose middles are held while the interfaces relax, and the barriers are the mean of its two interfaces'."}, "check_against_measurements": {"summary": "The barrier for electrons was compared with 10 measured junctions of β-(Al,Ga)₂O₃ on β-Ga₂O₃ (Bhuiyan et al., 2020, 2021 and 2023; Wakabayashi et al., 2018), each a valence offset from photoemission plus measured gaps, with up to 52% Al, which was rounded to eighths. Its mean error was 0.07 eV in a value and 0.12 eV in a change between two junctions, but nine of the ten come from one laboratory and are uncertain by 0.15 to 0.2 eV, and four are on (100), which isn't offered here since its calculated value depends by up to 0.2 eV on where the alloy's cell is cut. The barrier for holes, on which the type of alignment rests, failed its check, and the face's effect, alloys with In or more Al, other substrates and the gaps are unchecked.", "properties": {"barrier for electrons": {"bar": "met", "least_change_taken_as_resolved": "0.2 eV"}}, "failed": {"barrier for holes": "an error in a change of 0.133 eV, against a bar of 0.06 and 0.125 for predicting no change"}}, "warnings": "An alloy is one small ordered cell, the interfaces are undoped, and the atoms don't vibrate. Whether a layer could be grown, or would relax its strain, separate or take another structure, is untested.", "definitions": "The barrier for electrons is the second layer's conduction edge less the first's, and that for holes is the first's valence edge less the second's. Of the four methods, the last is the result, and the only one that the check against measurements speaks of. The substrate only sets the lattice in the plane. Strain is positive under tension, against a lattice that in an alloy is interpolated linearly between calculated ones.", "barriers_from_the_first_layer_into_the_second_eV": {"r²SCAN": {"electrons": -0.188, "holes": -0.02}, "HSE06": {"electrons": -0.17, "holes": -0.031}, "dielectric-dependent hybrid": {"electrons": -0.2, "holes": -0.089}, "that hybrid with spin–orbit coupling": {"electrons": -0.2, "holes": -0.089}}, "calculated_alignment": "between straddling and staggered, as one barrier is under 0.1 eV", "layers": [{"material": "β-Al₁.₂₅Ga₀.₇₅O₃", "is_an_ordered_model_of_an_alloy": true, "strains_along_the_cell_vectors_in_the_plane_percent": [1.43, 1.66], "principal_strains_in_the_plane_percent": [1.43, 1.66], "strain_along_the_growth_percent": -1.03, "mean_bonds_A": {"Al–O": 1.948, "Al–O in tetrahedra": 1.792, "Ga–O in tetrahedra": 1.845}, "electronic_permittivity_r2scan": 3.27, "share_of_exact_exchange": 0.306, "orbitals_of_the_edges_r2scan": {"valence": {"O 2p": 0.978, "Al 3p": 0.007, "Ga 4p": 0.007}, "conduction": {"O 2s": 0.307, "O 2p": 0.062, "Al 3s": 0.248, "Ga 4s": 0.374}}, "gap_eV": {"r²SCAN": 4.069, "HSE06": 5.189, "dielectric-dependent hybrid": 6.515, "that hybrid with spin–orbit coupling": 6.515}, "structure_before_relaxing_A": {"symbols": ["O", "O", "O", "O", "O", "O", "O", "O", "O", "O", "O", "O", "Al", "Al", "Al", "Al", "Al", "Ga", "Ga", "Ga"], "cell": [[14.598322, 0.0, 0.0], [0.0, 3.007, 0.0], [3.326207, 0.0, 4.552312]], "positions": [[3.247297, 0.0, 0.987852], [10.546458, 1.5035, 0.987852], [12.921364, 0.0, 1.001509], [5.622203, 1.5035, 1.001509], [8.122213, 0.0, 1.206363], [15.421374, 1.5035, 1.206363], [9.802316, 0.0, 3.34595], [2.503155, 1.5035, 3.34595], [5.003165, 0.0, 3.550804], [12.302325, 1.5035, 3.550804], [14.677232, 0.0, 3.564461], [7.378071, 1.5035, 3.564461], [4.983387, 0.0, 0.027314], [12.282548, 1.5035, 0.027314], [12.941142, 0.0, 4.524998], [5.641981, 1.5035, 4.524998], [14.565063, 0.0, 1.75264], [7.265902, 1.5035, 1.75264], [3.359466, 0.0, 2.799672], [10.658627, 1.5035, 2.799672]]}, "structure_after_relaxing_A": {"symbols": ["O", "O", "O", "O", "O", "O", "O", "O", "O", "O", "O", "O", "Al", "Al", "Al", "Al", "Al", "Ga", "Ga", "Ga"], "cell": [[14.598322, 0.0, 0.0], [0.0, 3.007, 0.0], [3.415144, 0.0, 4.547057]], "positions": [[3.268025, 0.0, 0.973239], [10.613649, 1.5035, 0.954738], [13.001367, 0.0, 0.950198], [5.618732, 1.5035, 0.963672], [8.203974, 0.0, 1.15578], [15.421735, 1.5035, 1.202222], [9.814619, -0.0, 3.383386], [2.518723, 1.5035, 3.364408], [5.068945, -0.0, 3.621259], [12.388483, 1.5035, 3.583222], [14.730876, 0.0, 3.529543], [7.413174, 1.5035, 3.586368], [4.947787, -0.0, 0.011747], [12.290175, 1.5035, 0.016447], [13.071093, 0.0, 4.511622], [5.72269, 1.5035, 4.565295], [14.605851, 0.0, 1.723284], [7.296723, 1.5035, 1.71765], [3.41968, -0.0, 2.832411], [10.718356, 1.5035, 2.824084]]}}, {"material": "β-AlGaO₃", "is_an_ordered_model_of_an_alloy": true, "strains_along_the_cell_vectors_in_the_plane_percent": [0.94, 1.11], "principal_strains_in_the_plane_percent": [0.94, 1.11], "strain_along_the_growth_percent": -0.8, "mean_bonds_A": {"Al–O": 1.943, "Ga–O in tetrahedra": 1.848}, "electronic_permittivity_r2scan": 3.36, "share_of_exact_exchange": 0.298, "orbitals_of_the_edges_r2scan": {"valence": {"O 2p": 0.979, "Ga 4p": 0.008}, "conduction": {"O 2s": 0.309, "O 2p": 0.056, "Al 3s": 0.206, "Ga 4s": 0.424}}, "gap_eV": {"r²SCAN": 3.861, "HSE06": 4.988, "dielectric-dependent hybrid": 6.225, "that hybrid with spin–orbit coupling": 6.225}, "structure_before_relaxing_A": {"symbols": ["O", "O", "O", "O", "O", "O", "O", "O", "O", "O", "O", "O", "Al", "Al", "Al", "Al", "Ga", "Ga", "Ga", "Ga"], "cell": [[14.598322, 0.0, 0.0], [0.0, 3.007, 0.0], [3.3504, 0.0, 4.585538]], "positions": [[3.252547, 0.0, 0.995062], [10.551708, 1.5035, 0.995062], [12.926687, 0.0, 1.008818], [5.627526, 1.5035, 1.008818], [8.128624, 0.0, 1.215168], [15.427785, 1.5035, 1.215168], [9.820098, 0.0, 3.37037], [2.520937, 1.5035, 3.37037], [5.022035, 0.0, 3.57672], [12.321196, 1.5035, 3.57672], [14.696176, 0.0, 3.590476], [7.397015, 1.5035, 3.590476], [4.983532, 0.0, 0.027513], [12.282693, 1.5035, 0.027513], [12.96519, 0.0, 4.558025], [5.666029, 1.5035, 4.558025], [14.574377, 0.0, 1.765432], [7.275216, 1.5035, 1.765432], [3.374345, 0.0, 2.820106], [10.673506, 1.5035, 2.820106]]}, "structure_after_relaxing_A": {"symbols": ["O", "O", "O", "O", "O", "O", "O", "O", "O", "O", "O", "O", "Al", "Al", "Al", "Al", "Ga", "Ga", "Ga", "Ga"], "cell": [[14.598322, 0.0, 0.0], [0.0, 3.007, 0.0], [3.418904, 0.0, 4.57688]], "positions": [[3.287541, -0.0, 0.971517], [10.586702, 1.5035, 0.971517], [12.92824, -0.0, 0.960839], [5.629079, 1.5035, 0.960839], [8.19421, -0.0, 1.172002], [15.493371, 1.5035, 1.172002], [9.823016, 0.0, 3.404878], [2.523855, 1.5035, 3.404878], [5.088986, 0.0, 3.616041], [12.388147, 1.5035, 3.616041], [14.729685, -0.0, 3.605362], [7.430524, 1.5035, 3.605362], [4.963296, -0.0, 0.013621], [12.262457, 1.5035, 0.013621], [13.05393, -0.0, 4.563259], [5.754769, 1.5035, 4.563259], [14.593351, -0.0, 1.737462], [7.29419, 1.5035, 1.737462], [3.423875, -0.0, 2.839418], [10.723036, 1.5035, 2.839418]]}}], "superlattice": {"thicknesses_A": {"β-Al₁.₂₅Ga₀.₇₅O₃": 13.6, "β-AlGaO₃": 13.7}, "atoms_held": [1, 4, 7, 10, 13, 16, 19, 22, 25, 28, 31, 34, 37, 40, 43, 46, 49, 52, 55, 58, 61, 64, 67, 70, 73, 76, 79, 82, 85, 88, 91, 94, 97, 100, 103, 106, 109, 112, 115, 118], "structure_before_relaxing_A": {"symbols": ["O", "O", "O", "O", "O", "O", "O", "O", "O", "O", "O", "O", "O", "O", "O", "O", "O", "O", "O", "O", "O", "O", "O", "O", "O", "O", "O", "O", "O", "O", "O", "O", "O", "O", "O", "O", "Al", "Al", "Al", "Al", "Al", "Al", "Al", "Al", "Al", "Al", "Al", "Al", "Al", "Al", "Al", "Ga", "Ga", "Ga", "Ga", "Ga", "Ga", "Ga", "Ga", "Ga", "O", "O", "O", "O", "O", "O", "O", "O", "O", "O", "O", "O", "O", "O", "O", "O", "O", "O", "O", "O", "O", "O", "O", "O", "O", "O", "O", "O", "O", "O", "O", "O", "O", "O", "O", "O", "Al", "Al", "Al", "Al", "Al", "Al", "Al", "Al", "Al", "Al", "Al", "Al", "Ga", "Ga", "Ga", "Ga", "Ga", "Ga", "Ga", "Ga", "Ga", "Ga", "Ga", "Ga"], "cell": [[14.598322, 0.0, 0.0], [0.0, 3.007, 0.0], [5.903822, 0.0, 27.371811]], "positions": [[3.268025, 0.0, 0.973239], [6.683169, 0.0, 5.520296], [10.098313, 0.0, 10.067353], [10.613649, 1.5035, 0.954738], [14.028793, 1.5035, 5.501795], [2.845615, 1.5035, 10.048852], [13.001367, 0.0, 0.950198], [1.818189, 0.0, 5.497255], [5.233333, 0.0, 10.044312], [5.618732, 1.5035, 0.963672], [9.033876, 1.5035, 5.510729], [12.44902, 1.5035, 10.057786], [8.203974, 0.0, 1.15578], [11.619118, 0.0, 5.702837], [15.034262, 0.0, 10.249894], [0.823413, 1.5035, 1.202222], [4.238557, 1.5035, 5.749279], [7.653701, 1.5035, 10.296336], [9.814619, 0.0, 3.383386], [13.229763, 0.0, 7.930443], [16.644907, 0.0, 12.4775], [2.518723, 1.5035, 3.364408], [5.933867, 1.5035, 7.911465], [9.349011, 1.5035, 12.458522], [5.068945, 0.0, 3.621259], [8.484089, 0.0, 8.168316], [11.899233, 0.0, 12.715373], [12.388483, 1.5035, 3.583222], [15.803627, 1.5035, 8.130279], [4.620449, 1.5035, 12.677336], [14.730876, 0.0, 3.529543], [3.547698, 0.0, 8.0766], [6.962842, 0.0, 12.623657], [7.413174, 1.5035, 3.586368], [10.828318, 1.5035, 8.133425], [14.243462, 1.5035, 12.680482], [4.947787, 0.0, 0.011747], [8.362931, 0.0, 4.558804], [11.778075, 0.0, 9.105861], [12.290175, 1.5035, 0.016447], [1.106997, 1.5035, 4.563504], [4.522141, 1.5035, 9.110561], [13.071093, 0.0, 4.511622], [16.486237, 0.0, 9.058679], [5.303059, 0.0, 13.605736], [5.72269, 1.5035, 4.565295], [9.137834, 1.5035, 9.112352], [12.552978, 1.5035, 13.659409], [14.605851, 0.0, 1.723284], [3.422673, 0.0, 6.270341], [6.837817, 0.0, 10.817398], [7.296723, 1.5035, 1.71765], [10.711867, 1.5035, 6.264707], [14.127011, 1.5035, 10.811764], [3.41968, 0.0, 2.832411], [6.834824, 0.0, 7.379468], [10.249968, 0.0, 11.926525], [10.718356, 1.5035, 2.824084], [14.1335, 1.5035, 7.371141], [2.950322, 1.5035, 11.918198], [13.532973, 0.0, 14.612688], [16.951877, 0.0, 19.189568], [5.772459, 0.0, 23.766448], [6.233812, 1.5035, 14.612688], [9.652716, 1.5035, 19.189568], [13.07162, 1.5035, 23.766448], [8.57535, 0.0, 14.60201], [11.994254, 0.0, 19.17889], [15.413158, 0.0, 23.75577], [15.874511, 1.5035, 14.60201], [4.695093, 1.5035, 19.17889], [8.113997, 1.5035, 23.75577], [3.84132, 0.0, 14.813173], [7.260224, 0.0, 19.390053], [10.679128, 0.0, 23.966933], [11.140481, 1.5035, 14.813173], [14.559385, 1.5035, 19.390053], [17.978289, 1.5035, 23.966933], [5.470126, 0.0, 17.046049], [8.88903, 0.0, 21.622929], [12.307934, 0.0, 26.199809], [12.769287, 1.5035, 17.046049], [16.188191, 1.5035, 21.622929], [19.607095, 1.5035, 26.199809], [15.334418, 0.0, 17.257212], [18.753322, 0.0, 21.834092], [7.573904, 0.0, 26.410972], [8.035257, 1.5035, 17.257212], [11.454161, 1.5035, 21.834092], [14.873065, 1.5035, 26.410972], [10.376795, 0.0, 17.246533], [13.795699, 0.0, 21.823413], [17.214603, 0.0, 26.400293], [17.675956, 1.5035, 17.246533], [6.496538, 1.5035, 21.823413], [9.915442, 1.5035, 26.400293], [15.208728, 0.0, 13.654792], [4.02931, 0.0, 18.231672], [7.448214, 0.0, 22.808552], [7.909567, 1.5035, 13.654792], [11.328471, 1.5035, 18.231672], [14.747375, 1.5035, 22.808552], [8.70104, 0.0, 18.20443], [12.119944, 0.0, 22.78131], [15.538848, 0.0, 27.35819], [16.000201, 1.5035, 18.20443], [19.419105, 1.5035, 22.78131], [8.239687, 1.5035, 27.35819], [10.240461, 0.0, 15.378633], [13.659365, 0.0, 19.955513], [17.078269, 0.0, 24.532393], [17.539622, 1.5035, 15.378633], [6.360204, 1.5035, 19.955513], [9.779108, 1.5035, 24.532393], [13.669307, 0.0, 16.480589], [17.088211, 0.0, 21.057469], [5.908793, 0.0, 25.634349], [6.370146, 1.5035, 16.480589], [9.78905, 1.5035, 21.057469], [13.207954, 1.5035, 25.634349]]}, "structure_after_relaxing_A": {"symbols": ["O", "O", "O", "O", "O", "O", "O", "O", "O", "O", "O", "O", "O", "O", "O", "O", "O", "O", "O", "O", "O", "O", "O", "O", "O", "O", "O", "O", "O", "O", "O", "O", "O", "O", "O", "O", "Al", "Al", "Al", "Al", "Al", "Al", "Al", "Al", "Al", "Al", "Al", "Al", "Al", "Al", "Al", "Ga", "Ga", "Ga", "Ga", "Ga", "Ga", "Ga", "Ga", "Ga", "O", "O", "O", "O", "O", "O", "O", "O", "O", "O", "O", "O", "O", "O", "O", "O", "O", "O", "O", "O", "O", "O", "O", "O", "O", "O", "O", "O", "O", "O", "O", "O", "O", "O", "O", "O", "Al", "Al", "Al", "Al", "Al", "Al", "Al", "Al", "Al", "Al", "Al", "Al", "Ga", "Ga", "Ga", "Ga", "Ga", "Ga", "Ga", "Ga", "Ga", "Ga", "Ga", "Ga"], "cell": [[14.598322, 0.0, 0.0], [0.0, 3.007, 0.0], [5.903822, 0.0, 27.371811]], "positions": [[3.265625, 0.0, 0.961047], [6.683169, 0.0, 5.520296], [10.097782, -0.0, 10.073257], [10.609833, 1.5035, 0.971684], [14.028793, 1.5035, 5.501795], [2.844556, 1.5035, 10.04724], [13.011067, -0.0, 0.96348], [1.818189, 0.0, 5.497255], [5.229817, 0.0, 10.039993], [5.615452, 1.5035, 0.953306], [9.033876, 1.5035, 5.510729], [12.452305, 1.5035, 10.05625], [8.196302, -0.0, 1.158004], [11.619118, 0.0, 5.702837], [15.03579, 0.0, 10.250325], [0.830349, 1.5035, 1.199481], [4.238557, 1.5035, 5.749279], [7.653426, 1.5035, 10.299451], [9.811772, -0.0, 3.389618], [13.229763, 0.0, 7.930443], [16.646388, 0.0, 12.477376], [2.520855, 1.5035, 3.361777], [5.933867, 1.5035, 7.911465], [9.353996, 1.5035, 12.47964], [5.067151, 0.0, 3.617224], [8.484089, 0.0, 8.168316], [11.924326, 0.0, 12.696669], [12.388842, 1.5035, 3.587779], [15.803627, 1.5035, 8.130279], [4.609388, 1.5035, 12.681427], [14.734619, 0.0, 3.53132], [3.547698, 0.0, 8.0766], [6.945954, -0.0, 12.615432], [7.410265, 1.5035, 3.585324], [10.828318, 1.5035, 8.133425], [14.25942, 1.5035, 12.68185], [4.947883, 0.0, -0.001747], [8.362931, 0.0, 4.558804], [11.779949, 0.0, 9.107773], [12.300541, 1.5035, 0.034046], [1.106997, 1.5035, 4.563504], [4.518501, 1.5035, 9.106589], [13.07277, 0.0, 4.51144], [16.486237, 0.0, 9.058679], [5.283249, -0.0, 13.6132], [5.720036, 1.5035, 4.563002], [9.137834, 1.5035, 9.112352], [12.586008, 1.5035, 13.643518], [14.617653, 0.0, 1.723889], [3.422673, 0.0, 6.270341], [6.832146, 0.0, 10.808513], [7.287974, 1.5035, 1.717904], [10.711867, 1.5035, 6.264707], [14.129302, 1.5035, 10.813971], [3.417929, 0.0, 2.821962], [6.834824, 0.0, 7.379468], [10.260163, 0.0, 11.935313], [10.717557, 1.5035, 2.835143], [14.1335, 1.5035, 7.371141], [2.944414, 1.5035, 11.915487], [13.535929, -0.0, 14.62465], [16.951877, 0.0, 19.189568], [5.772844, 0.0, 23.760748], [6.235597, 1.5035, 14.596285], [9.652716, 1.5035, 19.189568], [13.072068, 1.5035, 23.767729], [8.563766, 0.0, 14.587689], [11.994254, 0.0, 19.17889], [15.417234, 0.0, 23.75965], [15.87848, 1.5035, 14.60961], [4.695093, 1.5035, 19.17889], [8.111204, 1.5035, 23.755974], [3.847236, 0.0, 14.811926], [7.260224, 0.0, 19.390053], [10.677389, -0.0, 23.966348], [11.131972, 1.5035, 14.816254], [14.559385, 1.5035, 19.390053], [17.977207, 1.5035, 23.963462], [5.473141, 0.0, 17.039638], [8.88903, 0.0, 21.622929], [12.307377, 0.0, 26.198079], [12.767448, 1.5035, 17.048978], [16.188191, 1.5035, 21.622929], [19.60225, 1.5035, 26.179205], [15.33607, -0.0, 17.26144], [18.753322, 0.0, 21.834092], [7.548706, -0.0, 26.429907], [8.034743, 1.5035, 17.253011], [11.454161, 1.5035, 21.834092], [14.883433, 1.5035, 26.408505], [10.372536, -0.0, 17.244407], [13.795699, 0.0, 21.823413], [17.231696, 0.0, 26.409519], [17.679089, 1.5035, 17.247669], [6.496538, 1.5035, 21.823413], [9.900183, 1.5035, 26.397919], [15.209137, -0.0, 13.665524], [4.02931, 0.0, 18.231672], [7.446704, 0.0, 22.806101], [7.898914, 1.5035, 13.635647], [11.328471, 1.5035, 18.231672], [14.751616, 1.5035, 22.812524], [8.699172, -0.0, 18.204557], [12.119944, 0.0, 22.78131], [15.557255, 0.0, 27.353296], [16.002141, 1.5035, 18.207215], [19.419105, 1.5035, 22.78131], [8.205502, 1.5035, 27.375236], [10.225829, -0.0, 15.378271], [13.659365, 0.0, 19.955513], [17.08393, -0.0, 24.543285], [17.546971, 1.5035, 15.379279], [6.360204, 1.5035, 19.955513], [9.776627, 1.5035, 24.529891], [13.671242, -0.0, 16.490693], [17.088211, 0.0, 21.057469], [5.898816, -0.0, 25.625456], [6.370982, 1.5035, 16.469537], [9.78905, 1.5035, 21.057469], [13.21467, 1.5035, 25.635867]]}}, "run_times": ["r²SCAN relaxation of a strained layer in the DFT code, 2 runs (20 atoms): 25 to 41 s each on 16 vCPUs (AMD EPYC, Intel Xeon).", "r²SCAN bands and permittivity of a strained layer in the DFT code, 2 runs (20 atoms): 42 to 44 s each on 16 vCPUs (AMD EPYC).", "r²SCAN, HSE06, dielectric-dependent hybrid and spin–orbit levels of a strained layer in the DFT code, 2 runs (20 atoms): 32 to 61 s each on 16 vCPUs (AMD EPYC).", "r²SCAN relaxation of the superlattice (120 atoms): 60 s on 16 vCPUs (AMD EPYC)."]}